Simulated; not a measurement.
{"formula": "Bi3Zn2Ta3O14", "space_group": "R-3m", "property": "electric field gradients and quadrupole couplings", "method": {"name": "r²SCAN", "program": "dft", "known_error": "In our tests on 74 crystals, 83 quadrupole couplings of various elements lay typically 10% from the measured ones, and within 25% four times in five, though small ones can be far off."}, "notes": ["The gradients are for atoms at rest. Vzz is the tensor's principal value of largest size. A coupling is the size of eQVzz/h, for the isotope's tabulated quadrupole moment Q (Stone, IAEA, INDC(NDS)-0833, 2021, and for Bi arXiv:2503.19488). A site's number counts its element's sites in the structure's order. The gradients are calculated with harder PAW data than usual, which can change the gradients at elements other than Bi by about a tenth.", "Spin–orbit coupling is left out, which can move the gradients at and beside Bi and Ta. In our tests it moved some heavy elements' by next to nothing, and Bi's in Bi₂Se₃ by over half.", "The remaining notes are on the crystal's structure and ground state.", "With spin–orbit coupling a gap in r²SCAN is usually too narrow, so it needn't be nearer the real one than the gap without."], "caution": "Some of these results are doubtful; see the notes after them.", "values": {"sites": {"Bi": {"Vzz_1e21_V_per_m2": 23.9, "asymmetry": 0.28, "Vzz_axis": "towards a neighbouring O", "isotope": "209Bi", "quadrupole_coupling_size_MHz": 243, "highest_NQR_line_MHz": 40.3}, "Zn1": {"Vzz_1e21_V_per_m2": -18.9, "asymmetry": 0.0, "isotope": "67Zn", "quadrupole_coupling_size_MHz": 55.6, "highest_NQR_line_MHz": 16.7}, "Zn2": {"Vzz_1e21_V_per_m2": 5.8, "asymmetry": 0.0, "isotope": "67Zn", "quadrupole_coupling_size_MHz": 17.1, "highest_NQR_line_MHz": 5.13}, "Ta": {"Vzz_1e21_V_per_m2": -16.6, "asymmetry": 0.76, "isotope": "181Ta", "quadrupole_coupling_size_MHz": 1273, "highest_NQR_line_MHz": 256}, "O1": {"Vzz_1e21_V_per_m2": 4.36, "asymmetry": 0.0, "isotope": "17O", "quadrupole_coupling_size_MHz": 2.7, "highest_NQR_line_MHz": 0.81}, "O2": {"Vzz_1e21_V_per_m2": -0.91, "asymmetry": 0.63, "isotope": "17O", "quadrupole_coupling_size_MHz": 0.562, "highest_NQR_line_MHz": 0.158}, "O3": {"Vzz_1e21_V_per_m2": -3.24, "asymmetry": 0.84, "isotope": "17O", "quadrupole_coupling_size_MHz": 2.01, "highest_NQR_line_MHz": 0.545}}}, "structure": {"cell": {"a": 7.488, "c": 17.458}, "sites": [["Bi", "9d", 0.5, 0, 0.5], ["Zn", "3a", 0, 0, 0], ["Zn", "3b", 0, 0, 0.5], ["Ta", "9e", 0.5, 0, 0], ["O", "6c", 0, 0, 0.1066], ["O", "18h", 0.1275, 0.8725, 0.6837], ["O", "18h", 0.1476, 0.8524, 0.4451]], "relaxed_in": "r²SCAN", "starting_structure": "a calculated one from the Materials Project"}, "ground_state": {"method": "r²SCAN", "program": "dft", "energy_above_hull_meV_per_atom": 64, "magnetic_order": "none"}, "notes_on_the_results": {"notes": ["By Löwdin's projections, Bi's p orbital along the axis of Vzz holds 0.46 electrons, and the two across it 0.52 each on average. These counts move charge from anions to cations, so they compare only between sites with like neighbours, and to about 0.03 electron. In our tests an imbalance of under 0.2 electron followed the gradient poorly.", "Where the asymmetry is near 1, Vzz's sign and axis say little.", "The remaining notes are on the crystal's structure and ground state.", "Without spin–orbit coupling, a wide gap in r²SCAN of an oxide of Bi is typically within about 10% of the measured edge of absorption."]}, "run_times": {"this_property": ["r²SCAN single point with electric field gradients (22 atoms, 5×5×5 k-mesh, 800 eV cutoff): 48 s on 4 vCPUs (AMD EPYC).", "r²SCAN single point (22 atoms, 5×5×5 k-mesh): 21 s on 4 vCPUs (AMD EPYC).", "Together these used 4.6 vCPU-minutes."]}}